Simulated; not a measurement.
{"formula": "CsTiSbO4", "space_group": "P2_1/m", "property": "relaxed structure and formation energy", "method": {"name": "r²SCAN+rVV10", "program": "dft", "known_error": "On layered crystals in our tests, it missed measured formation enthalpies by 0.08 eV per atom and volumes by 1.9% on average. Its competing phases and elements may have used any of our builds. Put on one zero, their energies agreed within 0.13 meV per atom in nine of ten, but about one magnetic run in fifty ended in another state."}, "notes": ["The values with spin–orbit coupling rest on a further run, with no atom moved. All the others leave it out.", "The hull is built from a list of measured and predicted phases of these elements, in the same method. Most of those were relaxed by a learned potential and then loosely by DFT, which in a few left the potential's cell as it was.", "In our tests the cohesive energies of 22 transition metals missed by 0.4 eV per atom on average, and a compound carries its elements' errors in proportion.", "A label such as O1 counts that element's sites, in the structure's order.", "Our list of phases has no other structure of this formula, so none was compared.", "In a wide-gap oxide of Ti, V, Nb, Ta, Mo or W, the gap in r²SCAN+rVV10 is typically 0 to 15% below the measured edge of absorption, by our tests."], "caution": "Some of these results are doubtful; see the notes after them.", "values": {"formation_energy_eV_per_atom": -2.373, "energy_above_hull_meV_per_atom": 56, "cohesive_energy_eV_per_atom": 5.21, "band_gap_eV": 3.57, "gap_is_direct": false, "least_direct_gap_eV": 3.65, "density_g_per_cm3": 4.48, "volume_Å3_per_atom": 19.39, "magnetic_order": "none", "formation_energy_with_spin_orbit_eV_per_atom": -2.367, "band_gap_with_spin_orbit_eV": 3.56, "least_direct_gap_with_spin_orbit_eV": 3.64, "dimensions_of_bonding": 3, "is_polar": false, "nearest_neighbours_Å": {"Ti–O": 1.78, "Sb–O": 1.96, "Cs–O": 3.03}, "neighbours": {"Cs": "11 O at 3.03 to 3.82 Å and 3 Ti (2 at 3.57 and 1 at 3.66 Å)", "Ti": "4 O (1 at 1.78, 1 at 1.81 and 2 at 1.83 Å) [TiO₄ tetrahedron, angles 101 to 114°]", "Sb": "4 O (2 at 1.96, 1 at 2.06 and 1 at 2.24 Å) [SbO₄, all to one side, with angles of 84, 88, 100 and 167°]", "O1": "1 Ti at 1.81 Å, 1 Sb at 2.06 Å (Ti–O–Sb 139°) and 3 Cs (1 at 3.03 and 2 at 3.82 Å)", "O2": "1 Ti at 1.78 Å, 1 Sb at 2.24 Å (Ti–O–Sb 156°) and 3 Cs (2 at 3.14 and 1 at 3.15 Å)", "O3": "1 Ti at 1.83 Å, 1 Sb at 1.96 Å (Ti–O–Sb 173°) and 2 Cs at 3.15 and 3.42 Å"}, "shortest_distances_of_other_pairs_Å": {"Ti–Sb": 3.63, "Cs–Cs": 3.89, "Cs–Sb": 3.97}, "lowest_mixture_of_other_formulas": [{"formula": "Cs2Ti4O9", "space_group": "C2/m", "share_of_atoms": 0.536, "formation_energy_eV_per_atom": -3.153, "structure_is_from": "the Materials Project"}, {"formula": "CsSbO2", "space_group": "C2/c", "share_of_atoms": 0.286, "formation_energy_eV_per_atom": -1.683, "structure_is_from": "the Materials Project"}, {"formula": "Sb2O3", "space_group": "Pccn", "share_of_atoms": 0.179, "formation_energy_eV_per_atom": -1.449, "structure_is_from": "the Materials Project"}], "energy_above_that_mixture_meV_per_atom": 56}, "structure": {"cell": {"a": 6.815, "b": 6.085, "c": 7.806, "beta": 123.03}, "sites": [["Cs", "2e", 0.3278, 0.25, 0.5087], ["Ti", "2e", 0.6924, 0.25, 0.2612], ["Sb", "2e", 0.0744, 0.25, 0.8613], ["O", "2e", 0.3799, 0.25, 0.1478], ["O", "2e", 0.8, 0.25, 0.5257], ["O", "4f", 0.2031, 0.0026, 0.7917]], "relaxed_in": "r²SCAN+rVV10", "before_relaxation": {"source": "a calculated one from the Alexandria database", "space_group": "P2_1/m", "cell": {"a": 7.105, "b": 5.936, "c": 9.04, "beta": 110.2}, "sites": [["Cs", "2e", 0.2411, 0.25, 0.4668], ["Ti", "2e", 0.6596, 0.25, 0.2279], ["Sb", "2e", 0.1448, 0.25, 0.9068], ["O", "2e", 0.4135, 0.25, 0.0657], ["O", "2e", 0.6284, 0.25, 0.4077], ["O", "4f", 0.182, 0.0062, 0.7723]]}}, "notes_on_the_results": {"notes": ["DFT reaches this structure both by itself and after a learned potential has taken the relaxation's first steps. No distortion of lower symmetry was looked for, except any that an order of spins or orbitals brings, so the crystal may be unstable against one.", "The crystal's relaxation moved far from the starting structure.", "Through its 4 O, Ti shares corners with 4 Sb. Through its 4 O, Sb shares corners with 4 Ti. That count leaves out Cs.", "The formation energy is relative to bcc Cs, ω-Ti (lower in r²SCAN+rVV10 than its usual form), rhombohedral Sb and O₂ molecules.", "The Sb₂O₃ in the mixture lies 4 meV per atom below its usual form, which is in space group Fd-3m (COD 9007609).", "No moments survive from a start with parallel spins.", "The band gap is indirect, from the zone-boundary point k = (0.5, 0, −0.5) to a point near k = (0.5, 0.32, −0.5). The least direct gap lies at a point near k = (0.5, 0.27, −0.5). Here k is in the reciprocal axes of the conventional cell."]}, "run_times": {"relaxation_and_ground_state": ["The learned potential PET-MAD, first guess at the structure, which DFT may not use (14 atoms): 15 s on 4 vCPUs (AMD EPYC).", "r²SCAN+rVV10 single point, 3 runs (14 atoms): from 11 s (24 k-points) to 24 s (36 k-points, spin-polarised) on 4 vCPUs (Intel Xeon), summing to 58 s.", "r²SCAN+rVV10 single point (14 atoms, 150 k-points): 8 s on 16 vCPUs (Intel Xeon).", "r²SCAN+rVV10 relaxation, 4 runs (14 atoms): from 4 s (36 k-points, 2 steps) to 17 s (24 k-points, 18 steps) on 16 vCPUs, summing to 49 s.", "r²SCAN+rVV10 single point with band energies, 2 runs (14 atoms, 36 k-points): 8 s (bands at 90 k-points) and 13 s (bands at 39 k-points) on 16 vCPUs (Intel Xeon).", "r²SCAN+rVV10+SOC single point with band energies (14 atoms, 24 k-points, bands at 16 k-points): 7 s on 16 vCPUs (AMD EPYC).", "Together these used 28 vCPU-minutes."]}}